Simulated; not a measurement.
{"conductor": "CoSi2 (fluorite)", "boundary": "Σ5 (310)[001] symmetric tilt boundary", "disorientation_deg": 36.9, "guest": "Mo in place of Co", "series": ["The resistance that guests add to the Σ5 (310)[001] symmetric tilt boundary of CoSi2 (fluorite)", "The resistance that Mo adds to conductors' grain boundaries"], "method": "Landauer transmission at zero bias between two semi-infinite perfect crystals, from plane-wave PAW DFT in our DFT code, in r²SCAN, PBEsol and LAK (the meta-GGA of Lebeda, Aschebrock and Kümmel), all on one structure. The junction's potential comes from a slab of 351 atoms, with about 15 Å or more of each crystal, k-points that span 38 Å or more, a Gaussian smearing of 0.1 eV and no search for lower electronic states. Each crystal's potential comes from a bulk run of its own. The plane waves fade out smoothly around 510 eV in r²SCAN, 390 eV in PBEsol and 570 eV in LAK. The conductance per area, G, is averaged over the electrons' energies at 300 K, with the atoms at rest, and is summed over 310 inequivalent k-points in r²SCAN, which the program refined. With G₁ and G₂ the perfect crystals' ballistic conductances, the specific resistance is 1/G − (1/G₁ + 1/G₂)/2, a formula that takes the arriving electrons' directions to be randomised. 1 fΩ m² is 10⁻¹⁵ Ω m². Those sizes and methods are of the cell with 1.12 guests per nm². The clean boundary has the same cutoffs, in its own repeat.", "structure_found_by": "The clean boundary is flat, ordered and at 0 K. 6,984 trials on interatomic potentials, ranked by the learned potential PET-MAD, proposed its forms, at the crystal's own composition. r²SCAN relaxed the best in a periodic bicrystal, whose boundaries are about 12 Å apart, and this is the lowest that ended soundly, or the simplest that ties with it. It was then set between two perfect crystals at r²SCAN's lattice, which were held at the offset of that bicrystal's grains, and r²SCAN relaxed the 19 Å between them again, in a slab with about 7 Å or more of each. At 1.12 guests per nm², a learned potential proposed the guest's sites, r²SCAN relaxed 9 of them, and the lowest sound one was taken. Every cell was relaxed as a bicrystal with guests at one of its two boundaries, whose grains could part and slide, and then between perfect crystals as the clean one was. The guests are an ordered array, and not a random one. The dilute guest had no moment over 0.1 μB, so no cell has spin.", "tests": "On 15 ordered grain boundaries in 11 conductors, 25 Å of each crystal in the slab changed the resistance by at most 0.5%. Relaxing a region about 10 Å thicker around each of those boundaries changed its resistance by at most 2%. As a second code, SIESTA with TBtrans repeated 200 of our smaller ordered boundaries in PBEsol, on the same structures and by the same formula. Of those, 95 had a guest, and 183 were drawn at random. It gave no result on 2 more. Our DFT code's whole resistance differed from SIESTA's by a median 1.3%, and by at most 20%. In seven null tests, in which the guest was the host's own atom in a shaken supercell, the resistance came within 1.5% of the clean boundary's, and our margin for a real change is twice that. Without the refined run, what the guests add in the main method moved by a median 0.2% of the clean boundary's resistance, and by at most 3%, in 51 cells of 19 cases. A null test at copper's coherent twin was then 3.6% off, so without that run the margin is 7% at a boundary that reflects under a tenth.", "lab_check": "We found no usable measurement of what a known amount of an impurity adds to a boundary's resistance. On elemental metals' clean boundaries this method missed its lab check, as in earlier studies, since real polycrystals resisted up to several times as much.", "doubts": ["Some of these results are doubtful; see the notes after them."], "the_dilute_site": {"about": "In r²SCAN, PBEsol and RPBE, on r²SCAN's structures, scaled to each method's lattice, at a fixed length and at 0 K. A negative energy favours the boundary over the guest's lowest such site in the bulk. In 20 tests, twice the area moved such an energy by about 0.04 eV on average (3 to 6% of the mean size), and by 0.2 eV at most. The lab check above isn't of these energies.", "sort": "in place of Co", "distance_from_the_boundary's_plane_A": 1.46, "segregation_energy_eV": {"r²SCAN": -2.14, "PBEsol": -2.06, "RPBE": -1.93}}, "by_coverage": [{"guests_per_nm2": 1.12, "guests'_spacing_along_their_rows_and_between_those_A": [8.4, 10.6], "doubts": ["Some of these results are doubtful; see the notes after them."], "results": {"r²SCAN": {"specific_resistance_fOhm_m2": 2.61, "conductance_per_fOhm_m2": 0.2586, "perfect_crystal's_ballistic_conductance_per_fOhm_m2": 0.795, "percent_of_channels_reflected": 67.5, "program's_estimate_of_the_k_sum's_error_in_the_conductance_percent": 0.6}, "PBEsol": {"specific_resistance_fOhm_m2": 2.44, "conductance_per_fOhm_m2": 0.2722, "perfect_crystal's_ballistic_conductance_per_fOhm_m2": 0.809, "percent_of_channels_reflected": 66.3, "program's_estimate_of_the_k_sum's_error_in_the_conductance_percent": 0.6}, "LAK": {"specific_resistance_fOhm_m2": 2.77, "conductance_per_fOhm_m2": 0.2476, "perfect_crystal's_ballistic_conductance_per_fOhm_m2": 0.787, "percent_of_channels_reflected": 68.5, "program's_estimate_of_the_k_sum's_error_in_the_conductance_percent": 0.7}}, "clean_boundary's_specific_resistance_fOhm_m2": {"r²SCAN": 2.35, "PBEsol": 2.23, "LAK": 2.47}, "added_resistance_fOhm_m2": {"r²SCAN": 0.26, "PBEsol": 0.21, "LAK": 0.3}, "added_as_percent_of_the_clean": {"r²SCAN": 11, "PBEsol": 9, "LAK": 12}, "agreement": "All 3 methods with a value have it raise the resistance, by 9% to 12%.", "in_r²SCAN": {"guest's_neighbours_within_1.25_times_its_shortest_bonds_A": {"Si": [2.47, 2.51, 2.54, 2.54, 2.55, 2.55, 2.63, 2.81, 2.9], "Co": [2.78, 2.81, 2.92, 2.96, 3.05]}, "widening_over_the_clean_boundary_A": 0.01, "grains'_slide_from_the_start_A": 0.01, "largest_change_in_a_distance_under_3.5_A_from_the_start_A": 0.02, "guest's_Bader_charge_e": 0.36}, "notes_on_the_results": {"doubts": ["In r²SCAN and PBEsol and LAK this cell or the clean one lacks the second, refined self-consistent run, so their difference is less sure."]}}], "the_boundary": {"about": "In r²SCAN, for the clean boundary in the periodic bicrystal. A bond joins unlike atoms within 2.88 Å. An atom is disturbed if its neighbours lie, as a root mean square, over a tenth of the shortest bond from their places in either grain.", "lattice_constants_A": [5.316, 5.316, 5.316], "energy_J_m2": 1.29, "excess_volume_A3_per_A2": 0.22, "repeat's_area_A2": 89.4, "the_boundary's_plane_is": "no mirror or glide plane", "disturbed_atoms_per_nm2": 56.0, "net_bonds_missing_per_nm2": 7.8, "shortest_distances_A": {"bicrystal": {"Co–Co": 2.49, "Co–Si": 2.18, "Si–Si": 2.38}, "bulk": {"Co–Co": 3.76, "Co–Si": 2.3, "Si–Si": 2.66}}}, "structure_at_1.12_guests_per_nm2": {"guest's_place_among_the_atoms_between_counted_from_0": 74, "repeat_in_the_plane_A": [[10.6311, 0.0, 0.0], [0.0, 8.4046, 0.0]], "lower_crystal": {"fills_the_heights_below_A": 3.24, "vectors_A": [[-5.3155, 0.0, 0.0], [0.0, -8.4046, 0.0], [2.6578, -2.5214, 0.8405]], "atoms_A": [["Co", 10.622, 0.146, 6.182], ["Si", 11.951, -0.695, 7.863], ["Si", 14.609, -2.376, 11.225]]}, "atoms_between_A": [["Si", 1.323, 3.504, 3.664], ["Si", 6.641, 3.504, 3.669], ["Si", 9.291, 3.504, 3.666], ["Si", 3.975, 3.506, 3.665], ["Co", 2.647, 7.712, 3.66], ["Co", 7.966, 7.714, 3.653], ["Si", 3.978, 0.986, 4.5], ["Si", 9.295, 0.987, 4.505], ["Si", 1.315, 0.984, 4.506], ["Si", 6.638, 0.988, 4.505], ["Co", 5.308, 5.191, 4.497], ["Co", -0.01, 5.184, 4.499], ["Si", 6.634, 6.877, 5.334], ["Si", 1.312, 6.873, 5.342], ["Si", 3.98, 6.872, 5.338], ["Si", 9.302, 6.876, 5.328], ["Co", 7.971, 2.662, 5.359], ["Co", 2.644, 2.663, 5.35], ["Si", 9.297, 4.353, 6.188], ["Si", 3.969, 4.355, 6.163], ["Si", 6.655, 4.365, 6.161], ["Si", 1.325, 4.355, 6.173], ["Co", -0.018, 0.146, 6.195], ["Co", 5.309, 0.153, 6.191], ["Co", 2.641, 6.045, 7.022], ["Co", 7.979, 6.066, 7.008], ["Si", 1.315, 1.824, 7.035], ["Si", 3.953, 1.808, 7.038], ["Si", 9.292, 1.831, 7.059], ["Si", 6.662, 1.815, 7.064], ["Co", 5.317, 3.513, 7.821], ["Si", 3.979, 7.714, 7.859], ["Co", 0.015, 3.526, 7.871], ["Si", 6.631, 7.717, 7.871], ["Si", 1.281, 7.697, 7.889], ["Si", 9.316, 7.723, 7.908], ["Si", 6.634, 5.198, 8.631], ["Si", 3.984, 5.181, 8.652], ["Si", 9.312, 5.214, 8.671], ["Si", 1.34, 5.192, 8.707], ["Co", 2.591, 0.952, 8.742], ["Co", 7.987, 0.971, 8.781], ["Si", 3.962, 2.671, 9.428], ["Si", 9.306, 2.691, 9.546], ["Si", 1.313, 2.691, 9.571], ["Si", 6.615, 2.707, 9.572], ["Co", 5.303, 6.848, 9.59], ["Co", -0.002, 6.9, 9.657], ["Co", 7.986, 4.394, 10.289], ["Si", 3.947, 0.111, 10.336], ["Si", 6.616, 0.111, 10.372], ["Co", 2.725, 4.342, 10.393], ["Si", 1.289, 0.222, 10.542], ["Si", 9.284, 0.232, 10.558], ["Si", 1.399, 6.04, 11.131], ["Si", 9.18, 6.107, 11.134], ["Co", 5.185, 1.823, 11.136], ["Si", 3.941, 6.079, 11.153], ["Si", 6.629, 5.927, 11.171], ["Co", 10.577, 2.03, 11.359], ["Si", 1.811, 3.17, 12.139], ["Si", 8.836, 3.414, 12.142], ["Si", 4.278, 3.764, 12.181], ["Co", 6.572, 3.609, 12.247], ["Si", 3.361, 1.269, 12.394], ["Si", 6.998, 1.365, 12.418], ["Co", 7.881, 7.643, 12.431], ["Co", 2.626, 7.537, 12.443], ["Si", 10.594, 1.246, 13.37], ["Si", 1.473, 5.799, 13.525], ["Si", 9.142, 5.849, 13.522], ["Si", 6.626, 5.697, 13.553], ["Si", 3.962, 5.874, 13.57], ["Co", 5.166, 1.839, 13.619], ["Mo", 0.04, 3.736, 13.883], ["Co", 2.813, 3.991, 14.241], ["Co", 7.961, 4.084, 14.377], ["Si", 6.563, 8.348, 14.377], ["Si", 3.995, 8.348, 14.388], ["Si", 1.436, 8.135, 14.419], ["Si", 9.147, 8.138, 14.418], ["Co", 0.008, 6.424, 15.133], ["Co", 5.308, 6.613, 15.148], ["Si", 1.513, 2.332, 15.283], ["Si", 6.61, 2.426, 15.286], ["Si", 9.109, 2.362, 15.296], ["Si", 3.988, 2.377, 15.417], ["Si", 1.436, 4.866, 16.049], ["Si", 4.019, 4.897, 16.068], ["Co", 7.943, 0.644, 16.074], ["Si", 6.622, 4.912, 16.086], ["Si", 9.215, 4.895, 16.103], ["Co", 2.645, 0.626, 16.112], ["Co", 0.016, 3.215, 16.753], ["Si", 9.314, 7.379, 16.899], ["Si", 1.284, 7.365, 16.909], ["Si", 6.606, 7.391, 16.932], ["Si", 4.011, 7.389, 16.932], ["Co", 5.317, 3.234, 16.994], ["Si", 9.3, 1.529, 17.744], ["Co", 2.656, 5.717, 17.73], ["Si", 1.308, 1.524, 17.764], ["Si", 6.641, 1.519, 17.77], ["Co", 7.958, 5.738, 17.766], ["Si", 3.979, 1.51, 17.801], ["Si", 9.32, 4.03, 18.554], ["Si", 1.303, 4.031, 18.562], ["Co", -0.016, 8.247, 18.573], ["Co", 5.309, 8.241, 18.615], ["Si", 6.657, 4.061, 18.637], ["Si", 3.969, 4.055, 18.635], ["Si", 3.973, 6.558, 19.444], ["Si", 9.297, 6.564, 19.442], ["Si", 6.637, 6.564, 19.462], ["Si", 1.322, 6.558, 19.426], ["Co", 2.624, 2.368, 19.44], ["Co", 7.995, 2.367, 19.433], ["Si", 1.314, 0.668, 20.281], ["Si", 6.649, 0.686, 20.286], ["Si", 3.969, 0.682, 20.293], ["Si", 9.299, 0.671, 20.284], ["Co", -0.007, 4.868, 20.251], ["Co", 5.305, 4.885, 20.298], ["Si", 9.3, 3.201, 21.13], ["Si", 3.974, 3.197, 21.126], ["Si", 1.316, 3.201, 21.133], ["Si", 6.644, 3.197, 21.122], ["Co", 7.974, 7.401, 21.128], ["Co", 2.642, 7.397, 21.119], ["Si", 6.64, 5.723, 21.968], ["Si", 1.312, 5.715, 21.951], ["Si", 9.304, 5.715, 21.954], ["Si", 3.974, 5.724, 21.968], ["Co", 5.309, 1.52, 21.964], ["Co", -0.007, 1.518, 21.963]], "upper_crystal": {"fills_the_heights_above_A": 22.385, "vectors_A": [[5.3155, 0.0, 0.0], [0.0, 8.4046, 0.0], [-2.6578, 2.5214, 0.8405]], "atoms_A": [["Co", 5.308, 8.243, 18.603], ["Si", 3.979, 9.084, 20.284], ["Si", 1.321, 10.765, 23.646]]}}, "notes_on_the_results": {"doubts": ["Few or none of the search's random starts led straight to this form, so a lower one may well exist.", "The dilute search set a lower form aside, since the host changed in it or the guest left."]}, "run_times": ["r²SCAN relaxation between two leads, in our DFT code (231 atoms): 19 s on one H200.", "r²SCAN relaxation of a bicrystal and its third vector, in our DFT code, 2 runs (174 atoms): 60 to 134 s each on 32 vCPUs (AMD EPYC).", "r²SCAN relaxation between two leads, in our DFT code (231 atoms): 22 s on one H100.", "r²SCAN transmission in our DFT code, 2 runs (351 atoms): 366 to 470 s each on one H100.", "PBEsol transmission in our DFT code, 2 runs (351 atoms): 323 s each on one H100.", "LAK transmission in our DFT code, 2 runs (351 atoms): 423 to 471 s each on one H100."]}